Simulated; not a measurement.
{"formula": "Mg5Pt4Ga", "space_group": "P4/mmm", "property": "relaxed structure and formation energy", "method": {"name": "r²SCAN", "program": "our DFT code", "known_error": "On alloys and other crystals with few anions or none in our tests, it missed measured formation enthalpies by 0.05 eV per atom and volumes by 1.5% on average. Its competing phases and elements may have used any of our builds. Put on one zero, their energies agreed within 0.13 meV per atom in nine of ten, but about one magnetic run in fifty ended in another state."}, "notes": ["DFT took every step of the relaxation. No distortion of lower symmetry was looked for, except any that an order of spins or orbitals brings, so the crystal may be unstable against one.", "The values with spin–orbit coupling rest on a further run, with no atom moved. All the others leave it out. In our tests on six compounds, our DFT code and VASP differed by 0.01 eV per atom on average in the coupling's effect on the formation energy.", "The hull is built from a list of measured and predicted phases of these elements, in the same method. Most of those were relaxed by a learned potential and then loosely by DFT, which in a few left the potential's cell as it was.", "In our tests the cohesive energies of 22 transition metals missed by 0.4 eV per atom on average, and a compound carries its elements' errors in proportion.", "The states at the Fermi level are averaged over about 0.1 eV.", "A label such as Mg1 counts that element's sites, in the structure's order.", "The formation energy is relative to hcp Mg, fcc Pt and α-Ga.", "Our list of phases has no other structure of this formula, so none was compared."], "caution": "Some of these results are doubtful; see the notes after them.", "values": {"formation_energy_eV_per_atom": -0.746, "energy_above_hull_meV_per_atom": 85, "cohesive_energy_eV_per_atom": 4.16, "band_gap_eV": 0.0, "states_at_fermi_level_per_eV_per_atom": 0.32, "unenhanced_sommerfeld_coefficient_mJ_per_K2_per_mol_of_atoms": 0.75, "density_g_per_cm3": 10.11, "volume_Å3_per_atom": 15.96, "magnetic_order": "none", "formation_energy_with_spin_orbit_eV_per_atom": -0.711, "band_gap_with_spin_orbit_eV": 0.0, "states_at_fermi_level_with_spin_orbit_per_eV_per_atom": 0.35, "dimensions_of_bonding": 3, "is_polar": false, "nearest_neighbours_Å": {"Mg–Pt": 2.69, "Mg–Ga": 2.86}, "neighbours": {"Mg1": "8 Pt at 2.72 Å and 6 Mg (2 at 3.05 and 4 at 3.19 Å)", "Mg2": "8 Pt (4 at 2.72 and 4 at 2.74 Å) and 6 Mg (1 at 3.04, 1 at 3.05 and 4 at 3.19 Å)", "Mg3": "4 Pt at 2.69 Å, 4 Ga at 2.86 Å and 5 Mg (1 at 3.04 and 4 at 3.19 Å)", "Pt1": "8 Mg at 2.72 Å and 6 Pt (1 at 3.05, 1 at 3.09 and 4 at 3.19 Å)", "Pt2": "8 Mg (4 at 2.69 and 4 at 2.74 Å), 5 Pt (1 at 3.09 and 4 at 3.19 Å) and 1 Ga at 3.22 Å", "Ga": "8 Mg at 2.86 Å, 4 Ga at 3.19 Å and 2 Pt at 3.22 Å"}, "lowest_mixture_of_other_formulas": [{"formula": "MgPt", "space_group": "P4/mmm", "share_of_atoms": 0.6, "formation_energy_eV_per_atom": -0.912, "structure_is_by_analogy": true}, {"formula": "Mg2PtGa", "space_group": "P6_3/mmc", "share_of_atoms": 0.4, "formation_energy_eV_per_atom": -0.709, "structure_is_from": "OQMD"}], "energy_above_that_mixture_meV_per_atom": 85, "lower_form_from_a_second_start": {"space_group": "P4/mmm", "cell": {"a": 2.988, "c": 17.989}, "sites": [["Mg", "1a", 0, 0, 0], ["Mg", "2g", 0, 0, 0.1923], ["Mg", "2g", 0, 0, 0.3838], ["Pt", "2h", 0.5, 0.5, 0.0963], ["Pt", "2h", 0.5, 0.5, 0.2897], ["Ga", "1d", 0.5, 0.5, 0.5]]}}, "structure": {"cell": {"a": 3.19, "c": 15.682}, "sites": [["Mg", "1a", 0, 0, 0], ["Mg", "2g", 0, 0, 0.1948], ["Mg", "2g", 0, 0, 0.3883], ["Pt", "2h", 0.5, 0.5, 0.0973], ["Pt", "2h", 0.5, 0.5, 0.2945], ["Ga", "1d", 0.5, 0.5, 0.5]], "relaxed_in": "r²SCAN", "before_relaxation": {"source": "a calculated one from the Alexandria database", "space_group": "P4/mmm", "cell": {"a": 3.253, "c": 15.548}, "sites": [["Mg", "1a", 0, 0, 0], ["Mg", "2g", 0, 0, 0.195], ["Mg", "2g", 0, 0, 0.3882], ["Pt", "2h", 0.5, 0.5, 0.0977], ["Pt", "2h", 0.5, 0.5, 0.2957], ["Ga", "1d", 0.5, 0.5, 0.5]]}}, "notes_on_the_results": {"notes": ["In a separate calculation of its elastic constants at 0 K, a strain lowered the structure's energy, so it came out mechanically unstable. These values are for it undistorted.", "Started from a learned potential's guess instead, DFT relaxes the crystal into another form, with space group P4/mmm and 16.06 Å³ per atom, which is 21 meV per atom lower, and which the energy above the hull doesn't count.", "Neighbours in that form: Mg1 has 8 Pt at 2.73 Å and 4 Mg at 2.99 Å [cuboctahedron]. Mg2 has 8 Pt (4 at 2.73 and 4 at 2.74 Å) and 4 Mg at 2.99 Å [cuboctahedron]. Mg3 has 4 Pt at 2.71 Å, 4 Ga at 2.97 Å and 4 Mg at 2.99 Å [cuboctahedron]. Pt1 has 8 Mg at 2.73 Å and 4 Pt at 2.99 Å [cuboctahedron]. Pt2 has 8 Mg (4 at 2.71 and 4 at 2.74 Å) and 4 Pt at 2.99 Å [cuboctahedron]. Ga has 8 Mg at 2.97 Å and 4 Ga at 2.99 Å [cuboctahedron]. The shortest Pt–Ga distance is 3.78 Å.", "The other values and the later notes are of the crystal, and not of that form.", "No lower state came from starting with parallel spins."]}, "run_times": {"relaxation_and_ground_state": ["The learned potential PET-MAD, first guess at the structure, which DFT may not use (10 atoms): 13 s on 4 vCPUs (AMD EPYC).", "Our DFT code, r²SCAN single point, 14 runs: from 8 s (10 atoms, 50 k-points, spin-polarised) to 26 s (20 atoms, 98 k-points, spin-polarised, light settings) on 4 vCPUs, summing to 3.1 min.", "Our DFT code, r²SCAN single point, 3 runs (20 atoms, spin-polarised, light settings): from 13 s (98 k-points) to 15 s (144 k-points) on 16 vCPUs (AMD EPYC), summing to 41 s.", "Our DFT code, r²SCAN relaxation, 2 runs (10 atoms, 4 steps): 13 s (98 k-points) and 19 s (242 k-points) on 4 vCPUs (AMD EPYC).", "Our DFT code, r²SCAN relaxation, 2 runs (10 atoms, 5 steps): 10 s (256 k-points) and 13 s (576 k-points) on 16 vCPUs (AMD EPYC).", "Our DFT code, r²SCAN single point with band energies (10 atoms, 288 k-points, bands at 162 k-points): 10 s on 16 vCPUs (AMD EPYC).", "Our DFT code, r²SCAN single point with density of states (10 atoms, 162 k-points, 1,296-point k-mesh for the density of states): 17 s on 4 vCPUs (AMD EPYC).", "Our DFT code, r²SCAN+SOC single point with density of states (10 atoms, 162 k-points, 1,296-point k-mesh for the density of states): 30 s on 16 vCPUs (AMD EPYC).", "Together these used 44 vCPU-minutes."]}}